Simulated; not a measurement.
{"formula": "CaSc2Te4", "space_group": "P2/m", "property": "electric field gradients and quadrupole couplings", "method": {"name": "r²SCAN+rVV10", "program": "dft", "known_error": "In our tests on 74 crystals, 83 quadrupole couplings of various elements lay typically 10% from the measured ones, and within 25% four times in five, though small ones can be far off."}, "notes": ["The gradients are for atoms at rest. Vzz is the tensor's principal value of largest size. A coupling is the size of eQVzz/h, for the isotope's tabulated quadrupole moment Q (Stone, IAEA, INDC(NDS)-0833, 2021). A site's number counts its element's sites in the structure's order.", "Spin–orbit coupling is left out, which can move the gradients at and beside Te. In our tests it moved some heavy elements' by next to nothing, and Bi's in Bi₂Se₃ by over half.", "The remaining notes are on the crystal's structure and ground state.", "The ground state's two gaps alone don't show whether spin–orbit coupling has inverted the bands.", "With spin–orbit coupling a gap in r²SCAN+rVV10 is usually too narrow, unless the bands are inverted, so it needn't be nearer the real one than the gap without."], "caution": "The crystal's structure or ground state is in some doubt; see the notes after the results.", "structure": {"cell": {"a": 7.175, "b": 4.211, "c": 7.577, "beta": 107.71}, "sites": [["Ca", "1a", 0, 0, 0], ["Sc", "1f", 0, 0.5, 0.5], ["Sc", "1g", 0.5, 0, 0.5], ["Te", "2m", 0.2457, 0, 0.7289], ["Te", "2n", 0.2647, 0.5, 0.2661]], "relaxed_in": "r²SCAN+rVV10", "starting_structure": "a calculated one, made by putting other elements into a structure from the Materials Project or the Crystallography Open Database and relaxing it with the learned potential PET-OMat"}, "values": {"sites": {"Ca": {"Vzz_1e21_V_per_m2": -0.86, "asymmetry": 0.36, "isotope": "43Ca", "quadrupole_coupling_size_MHz": 0.85, "highest_NQR_line_MHz": 0.18}, "Sc1": {"Vzz_1e21_V_per_m2": 0.87, "asymmetry": 0.45, "Vzz_axis": "towards a neighbouring Te", "isotope": "45Sc", "quadrupole_coupling_size_MHz": 4.65, "highest_NQR_line_MHz": 0.976}, "Sc2": {"Vzz_1e21_V_per_m2": -1.87, "asymmetry": 0.06, "Vzz_axis": "towards a neighbouring Te", "isotope": "45Sc", "quadrupole_coupling_size_MHz": 9.92, "highest_NQR_line_MHz": 2.13}, "Te1": {"Vzz_1e21_V_per_m2": -3.21, "asymmetry": 0.3}, "Te2": {"Vzz_1e21_V_per_m2": -4.77, "asymmetry": 0.23}}}, "ground_state": {"method": "r²SCAN+rVV10", "program": "dft", "energy_above_hull_meV_per_atom": 19, "magnetic_order": "none"}, "notes_on_the_results": {"notes": ["The remaining notes are on the crystal's structure and ground state.", "In r²SCAN+rVV10, a gap as narrow as this crystal's is often half the real one, or less."]}, "run_times": {"this_property": ["r²SCAN+rVV10 single point with electric field gradients (7 atoms, 180 k-points): 16 s on 4 vCPUs (AMD EPYC)."]}}